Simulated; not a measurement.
{"formula": "TlYCl6", "space_group": "R-3", "property": "spin–orbit splittings at the band edges", "method": {"name": "r²SCAN with spin–orbit coupling", "program": "dft", "known_error": "In our tests on 11 semiconductors with no atom heavier than tellurium, r²SCAN's split-off energies were typically 5% under the measured ones (in Carrier and Wei, arXiv:cond-mat/0403409), while its gaps are usually too narrow, and its spin splittings have had only one test against measurement (Sakano et al., arXiv:1205.3005)."}, "notes": ["The bands, and so the gap, were made self-consistent with spin–orbit coupling, with no atom moved.", "The crystal has an inversion, which with time reversal keeps every level twofold, so no band's spins are split.", "Coordinates of k are in the reciprocal axes of the conventional cell.", "The remaining notes are on the crystal's structure and ground state.", "The gap of a halide in r²SCAN+rVV10 is typically 25 to 35% too narrow, by our tests."], "caution": "Some of these results are doubtful; see the notes after them.", "values": {"r²SCAN_gap_without_the_coupling_eV": 2.43, "r²SCAN_gap_with_the_coupling_eV": 2.43, "valence_top_at": "Γ", "conduction_bottom_at": "zone-boundary point k = (0, 0.5, 1)", "valence_spin_splitting_meV": 0, "valence_spin_splitting_coefficient_α_eV_Å": 0, "conduction_spin_splitting_meV": 0, "conduction_spin_splitting_coefficient_α_eV_Å": 0}, "structure": {"cell": {"a": 6.388, "c": 17.886}, "sites": [["Tl", "3a", 0, 0, 0], ["Y", "3b", 0, 0, 0.5], ["Cl", "18f", 0.004, 0.3257, 0.7495]], "relaxed_in": "r²SCAN+rVV10", "starting_structure": "a calculated one from the Alexandria database"}, "ground_state": {"method": "r²SCAN+rVV10", "program": "dft", "energy_above_hull_meV_per_atom": 44, "magnetic_order": "none"}, "notes_on_the_results": {"notes": ["Without the coupling, the valence edge at Γ has three levels within 49 meV. With it, the second pair of levels there lies 39 meV lower than the first, and the third 118 meV lower. The closest fit to one threefold level has a split-off energy of 91 meV. That doesn't count as a value, since without the coupling another level lies only 84 meV beyond them, and may be among those pairs.", "Without the coupling, the conduction edge isn't a threefold level that lies clear of the other bands, so it gets no split-off energy."]}, "run_times": {"this_property": ["r²SCAN single point, 2 runs (8 atoms): 5 s (4×4×4 k-mesh) and 8 s (6×6×6 k-mesh) on 4 vCPUs (Intel Xeon).", "r²SCAN single point with band energies, 3 runs (8 atoms, 4×4×4 k-mesh): from 7 s (bands at 25 k-points) to 10 s (bands at 68 k-points) on 4 vCPUs (Intel Xeon), summing to 24 s.", "r²SCAN+SOC single point with band energies (8 atoms, 4×4×4 k-mesh, with a search for the band edges over many further k-points): 8 s on 16 vCPUs (Intel Xeon).", "Together these used 4.6 vCPU-minutes."]}}